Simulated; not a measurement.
{"material": "amorphous SiO₂/largely crystalline HfO₂ with an oxide layer of 75% Gd and 25% Th", "family": "dipole layers between amorphous silica and largely crystalline hafnia", "design": {"dopant": "Gd", "codopant": "Th", "share": 25}, "added_cations_1e14_per_cm2": {"Gd": 5.44, "Th": 1.81}, "method": "Learned potentials made this structure. NEP89 quenched the two films, and PET-MAD relaxed them, and then, with every mass set to 25 u, melted the middle of the stack at 5000 K, held it at 3200 K for 4.5 ps, cooled it to 1400 K in 9 ps and then to 100 K, and relaxed it. r²SCAN in VASP at 420 eV (PAW, Γ point, dipole correction) then relaxed it for up to 12 steps, towards 0.12 eV/Å. Atoms tagged 0 stayed where the potentials put them, and those tagged 2 moved as one body. A threshold shift is the vacuum step of a blank, which is the same stack with a layer of HfO₂, less this stack's. The learned potential is poor for open 4f shells, so it melted Y in place of Gd, and only the DFT relaxation tells the two apart. There Gd is trivalent, with its 4f electrons held in the core, so their levels are left out of the gap. Our DFT code has no PAW file of Eu, Gd or Yb with 4f in the core, so VASP calculated these cells. The undoped ones are our DFT code's.", "check_against_measurements": "This method missed its check: for six elements, differences between mean shifts were 0.32 V off, where 0.25 was allowed and predicting no change gives 0.44. That supports a large change's direction, and not its size. The other quantities are unchecked. Measured with Gd alone, in other stacks: about −0.35 V from a cap of unknown dose, though +0.11 V without the gate's silicon overlayer (Caraveo-Frescas et al., Applied Physics Letters, 2012). No measured shift was compared for Th.", "limits": "There is no silicon channel, gate metal or fixed charge, and the layer was put at the interface by hand. The potentials have no explicit long-range electrostatics. PET-MAD's energies favour large dipoles more than r²SCAN's do, so it probably exaggerates differences between layers. The slab's free faces can set its gap. The melt's height is fixed by an assumed volume for each oxide, which the added thickness mostly repeats.", "note": "This is one small glass. Its step scatters from glass to glass by 0.6 to 1.2 V, depending on the layer, so only the mean of many is a prediction. A state's shares are of its weight inside VASP's PAW spheres, and another division would give other shares.", "zero_of_the_shifts": "The blank only adds HfO₂ to HfO₂, which should shift nothing, yet its vacuum step lies 0.26 ± 0.05 V from that of the stack with no layer, for an unknown cause. So the zero of these shifts is unsure by about that much, and those from the blank were mostly more negative than the measured ones.", "threshold_shift_of_all_cells_V": {"mean": -0.355, "standard_error": 0.073, "cells": 128, "mean_from_the_stack_with_no_layer": -0.09}, "r2SCAN": {"vacuum_step_hafnia_less_silica_eV": -1.513, "slab_gap_eV": 4.084, "highest_filled_state_shares": {"O": 0.94, "Si": 0.0, "Hf": 0.06, "Gd": 0.0, "Th": 0.0}, "lowest_empty_state_shares": {"O": 0.25, "Si": 0.0, "Hf": 0.47, "Gd": 0.24, "Th": 0.03}, "threshold_shift_V": 0.162, "largest_force_left_eV_per_angstrom": 0.147, "dopants": {"Gd": {"effective_coordination_number": 5.25, "oxygen_bond_angstrom": 2.282, "share_of_its_oxygens_on_Si": 0.39, "share_of_its_oxygens_on_Hf": 0.57}, "Th": {"effective_coordination_number": 6.1, "oxygen_bond_angstrom": 2.345, "share_of_its_oxygens_on_Si": 0.25, "share_of_its_oxygens_on_Hf": 0.67}}, "Si_O_Si_bridges": 41, "oxygens_on_one_Si": 14, "O_O_bonds": 0}, "structure_from_the_learned_potentials": {"cell_angstrom": [10.5, 10.5, 29.0], "elements": "O O O O Si O O Si O Si O Si O O O O O Si Si O O Si Si Si O Si O O O Si O O O Si Si O O O Si O Si O O Si O Si O O Si O O O O O Si O O O O O O Si O Si Si O O O Si O O Si O O Hf O O O O O Hf O Hf Hf O O O Hf Hf O Hf Hf O O Hf Hf O O O O O O O O O Hf O O Hf Hf O O O O O O O Hf O O O Hf Hf Hf O Hf Hf O O O Hf O O O Hf O O O Hf O Hf O Hf O O O Gd O O Th Gd O O O O Gd O O O O Gd Th Gd O Gd", "tags": "111010101100111010101010011111110101000001110000000000011001110011110001112212122212112122222111111122121221212212112121112111222212211221112122111111111111111111111", "positions_angstrom": [[2.595, 5.384, 11.619], [7.959, 8.087, 9.844], [10.363, 1.58, 12.107], [5.884, 2.443, 5.448], [3.628, 10.004, 12.911], [0.564, 1.267, 5.363], [5.521, 4.846, 12.96], [8.22, 1.629, 8.248], [8.631, 6.181, 11.483], [2.044, 5.64, 10.083], [4.979, 0.571, 7.213], [3.121, 4.092, 7.631], [5.05, 9.631, 13.681], [0.764, 9.431, 9.865], [0.521, 5.179, 10.163], [8.508, 2.124, 5.208], [9.268, 8.531, 12.316], [9.2, 8.319, 5.825], [1.748, 8.632, 8.901], [8.0, 7.351, 5.219], [5.598, 0.924, 9.767], [5.835, 0.018, 8.466], [6.68, 9.349, 13.449], [1.862, 1.843, 8.725], [3.276, 1.653, 5.579], [4.482, 7.968, 8.945], [8.565, 1.648, 9.831], [3.034, 4.96, 9.022], [8.844, 5.82, 8.985], [1.721, 5.338, 13.072], [9.259, 3.724, 10.901], [1.834, 7.236, 9.879], [7.012, 6.582, 7.496], [9.406, 5.232, 10.378], [3.934, 6.487, 6.118], [3.293, 9.105, 9.041], [9.583, 1.3, 7.445], [5.411, 6.386, 5.424], [4.66, 1.943, 6.398], [0.157, 7.94, 5.176], [6.974, 6.236, 5.895], [0.736, 9.108, 14.629], [3.156, 1.9, 9.682], [9.834, 2.217, 10.677], [1.915, 0.639, 7.634], [9.534, 1.0, 5.841], [1.792, 3.168, 7.763], [2.84, 7.321, 5.259], [8.152, 7.243, 8.456], [7.395, 0.229, 8.06], [2.162, 9.77, 5.373], [4.149, 7.168, 7.559], [7.429, 4.682, 5.577], [3.195, 5.057, 6.343], [1.643, 8.293, 5.756], [3.93, 0.342, 11.599], [4.67, 7.115, 10.278], [9.048, 9.944, 5.574], [7.467, 2.858, 7.49], [6.756, 8.156, 12.264], [7.379, 2.996, 12.751], [4.391, 1.516, 10.624], [4.41, 3.12, 7.487], [1.981, 0.748, 5.988], [5.79, 3.272, 12.74], [0.615, 2.028, 9.714], [5.748, 8.933, 8.641], [5.437, 2.474, 14.161], [7.337, 3.072, 5.882], [9.196, 7.953, 7.428], [1.437, 8.235, 7.353], [8.153, 7.752, 11.432], [1.994, 6.328, 18.442], [6.808, 1.103, 16.095], [2.173, 0.618, 23.396], [0.42, 7.017, 23.82], [6.275, 6.739, 16.897], [2.176, 9.865, 21.812], [1.222, 3.782, 17.294], [5.674, 9.872, 21.808], [9.172, 0.619, 23.394], [5.673, 7.345, 22.009], [7.662, 2.021, 17.685], [5.673, 0.622, 23.393], [5.275, 7.04, 14.522], [9.082, 8.14, 17.197], [5.673, 2.095, 22.003], [7.541, 7.428, 18.355], [7.424, 8.459, 22.292], [7.424, 4.576, 23.765], [5.672, 5.871, 23.397], [0.424, 3.204, 22.294], [3.924, 4.576, 23.769], [0.24, 3.574, 20.095], [0.388, 7.532, 18.179], [0.897, 1.866, 13.794], [1.466, 9.34, 17.69], [1.568, 1.253, 15.914], [3.318, 7.952, 16.112], [0.641, 8.53, 20.027], [0.423, 4.574, 23.765], [9.174, 7.34, 21.999], [4.157, 4.27, 16.13], [7.426, 7.019, 23.819], [7.312, 8.501, 20.096], [7.424, 3.209, 22.291], [2.173, 7.337, 22.006], [5.895, 3.229, 17.815], [3.922, 8.457, 22.296], [9.014, 4.598, 19.705], [7.423, 9.827, 23.767], [0.422, 9.824, 23.763], [7.502, 3.234, 20.176], [2.173, 2.088, 22.004], [6.095, 8.933, 17.87], [3.931, 9.171, 19.945], [3.921, 7.017, 23.824], [5.308, 8.487, 15.997], [9.174, 2.09, 22.005], [0.403, 6.419, 16.226], [3.966, 3.577, 20.094], [0.758, 1.872, 17.637], [3.922, 3.208, 22.294], [2.251, 9.716, 15.846], [8.92, 3.763, 17.911], [2.095, 9.849, 19.665], [2.172, 5.868, 23.398], [5.672, 4.623, 21.81], [3.922, 1.768, 23.82], [3.924, 9.826, 23.769], [5.826, 4.099, 19.584], [7.422, 1.769, 23.818], [9.17, 9.868, 21.809], [1.957, 1.227, 19.058], [5.881, 9.822, 19.653], [9.174, 4.617, 21.808], [0.423, 1.766, 23.823], [2.984, 8.572, 12.543], [7.704, 1.853, 14.354], [9.464, 1.15, 17.7], [9.173, 5.87, 23.391], [9.46, 6.432, 19.068], [0.424, 8.454, 22.291], [2.175, 4.616, 21.813], [8.443, 5.851, 14.975], [0.539, 6.432, 12.974], [2.604, 5.809, 16.241], [9.734, 2.223, 14.767], [4.166, 10.369, 16.221], [6.139, 5.127, 15.311], [2.085, 4.439, 19.489], [7.451, 0.209, 13.189], [7.669, 3.425, 15.738], [2.868, 5.855, 14.047], [1.294, 3.798, 13.549], [0.897, 8.41, 11.799], [4.91, 2.774, 11.478], [2.578, 0.392, 13.79], [7.173, 8.787, 14.896], [6.606, 0.971, 19.035], [9.692, 4.356, 15.946], [9.484, 7.766, 14.85], [4.734, 2.027, 16.187], [6.996, 5.688, 19.325], [4.48, 6.733, 12.451]]}, "structure_after_r2SCAN": {"cell_angstrom": [10.5, 10.5, 29.0], "elements": "O O O O Si O O Si O Si O Si O O O O O Si Si O O Si Si Si O Si O O O Si O O O Si Si O O O Si O Si O O Si O Si O O Si O O O O O Si O O O O O O Si O Si Si O O O Si O O Si O O Hf O O O O O Hf O Hf Hf O O O Hf Hf O Hf Hf O O Hf Hf O O O O O O O O O Hf O O Hf Hf O O O O O O O Hf O O O Hf Hf Hf O Hf Hf O O O Hf O O O Hf O O O Hf O Hf O Hf O O O Gd O O Th Gd O O O O Gd O O O O Gd Th Gd O Gd", "tags": "111010101100111010101010011111110101000001110000000000011001110011110001112212122212112122222111111122121221212212112121112111222212211221112122111111111111111111111", "positions_angstrom": [[2.505, 5.31, 11.534], [7.945, 8.108, 9.822], [10.34, 1.517, 12.065], [5.884, 2.443, 5.448], [3.614, 10.102, 12.836], [0.564, 1.267, 5.363], [5.531, 4.933, 12.916], [8.22, 1.629, 8.248], [8.539, 6.172, 11.461], [1.988, 5.663, 10.011], [4.979, 0.571, 7.213], [3.121, 4.092, 7.631], [4.996, 9.701, 13.665], [0.746, 9.488, 9.829], [0.466, 5.21, 10.004], [8.508, 2.124, 5.208], [9.126, 8.544, 12.31], [9.2, 8.319, 5.825], [1.734, 8.651, 8.899], [8.0, 7.351, 5.219], [5.638, 1.003, 9.716], [5.835, 0.018, 8.466], [6.605, 9.407, 13.33], [1.862, 1.843, 8.725], [3.276, 1.653, 5.579], [4.466, 7.976, 8.927], [8.554, 1.714, 9.824], [3.02, 4.992, 8.988], [8.78, 5.806, 8.988], [1.601, 5.361, 12.947], [9.34, 3.747, 10.973], [1.807, 7.272, 9.887], [7.012, 6.582, 7.496], [9.38, 5.238, 10.374], [3.934, 6.487, 6.118], [3.283, 9.115, 9.037], [9.583, 1.3, 7.445], [5.411, 6.386, 5.424], [4.66, 1.943, 6.398], [0.157, 7.94, 5.176], [6.974, 6.236, 5.895], [0.652, 9.282, 14.342], [3.155, 1.906, 9.664], [9.839, 2.228, 10.666], [1.915, 0.639, 7.634], [9.534, 1.0, 5.841], [1.792, 3.168, 7.763], [2.84, 7.321, 5.259], [8.152, 7.243, 8.456], [7.395, 0.229, 8.06], [2.162, 9.77, 5.373], [4.149, 7.168, 7.559], [7.429, 4.682, 5.577], [3.195, 5.057, 6.343], [1.643, 8.293, 5.756], [4.055, 0.404, 11.558], [4.652, 7.086, 10.225], [9.048, 9.944, 5.574], [7.467, 2.858, 7.49], [6.639, 8.183, 12.183], [7.337, 3.032, 12.594], [4.428, 1.591, 10.562], [4.41, 3.12, 7.487], [1.981, 0.748, 5.988], [5.763, 3.369, 12.634], [0.619, 2.039, 9.711], [5.736, 8.945, 8.668], [5.391, 2.563, 14.041], [7.337, 3.072, 5.882], [9.196, 7.953, 7.428], [1.437, 8.235, 7.353], [8.056, 7.737, 11.401], [1.868, 6.507, 18.28], [6.73, 1.223, 15.923], [2.035, 0.851, 23.088], [0.283, 7.25, 23.512], [6.101, 6.905, 16.817], [2.039, 10.098, 21.504], [1.115, 3.928, 17.011], [5.536, 10.105, 21.5], [9.035, 0.853, 23.086], [5.536, 7.578, 21.701], [7.554, 2.246, 17.445], [5.536, 0.855, 23.085], [5.151, 7.099, 14.457], [8.97, 8.351, 17.055], [5.536, 2.328, 21.695], [7.428, 7.652, 18.192], [7.287, 8.692, 21.984], [7.286, 4.81, 23.457], [5.535, 6.105, 23.089], [0.287, 3.438, 21.986], [3.787, 4.809, 23.461], [0.1, 3.733, 19.828], [0.27, 7.693, 18.001], [0.838, 1.886, 13.736], [1.344, 9.464, 17.469], [1.407, 1.335, 15.777], [3.189, 8.097, 15.905], [0.502, 8.759, 19.787], [0.286, 4.808, 23.457], [9.036, 7.573, 21.691], [4.006, 4.352, 16.003], [7.289, 7.252, 23.511], [7.168, 8.791, 19.841], [7.287, 3.442, 21.983], [2.036, 7.571, 21.698], [5.941, 3.646, 17.477], [3.785, 8.69, 21.988], [8.898, 4.778, 19.415], [7.286, 10.06, 23.459], [0.284, 10.057, 23.455], [7.388, 3.406, 19.856], [2.036, 2.321, 21.696], [6.008, 9.147, 17.642], [3.786, 9.391, 19.65], [3.784, 7.251, 23.516], [5.18, 8.608, 15.833], [9.037, 2.324, 21.696], [0.286, 6.629, 16.062], [3.897, 3.721, 19.806], [0.518, 2.061, 17.423], [3.785, 3.441, 21.986], [2.142, 9.825, 15.648], [8.932, 3.916, 17.627], [1.947, 10.066, 19.386], [2.035, 6.101, 23.09], [5.535, 4.856, 21.502], [3.785, 2.001, 23.512], [3.787, 10.059, 23.461], [5.732, 4.322, 19.313], [7.285, 2.002, 23.51], [9.033, 10.101, 21.501], [1.768, 1.442, 18.788], [5.698, 10.078, 19.355], [9.037, 4.85, 21.5], [0.286, 1.999, 23.515], [2.956, 8.681, 12.483], [7.63, 1.893, 14.187], [9.262, 1.26, 17.613], [9.036, 6.104, 23.083], [9.347, 6.623, 18.886], [0.287, 8.687, 21.983], [2.038, 4.85, 21.505], [8.296, 6.027, 14.876], [0.445, 6.473, 12.809], [2.514, 5.945, 16.077], [9.641, 2.174, 14.648], [4.015, 10.478, 16.084], [6.073, 5.216, 15.285], [1.987, 4.537, 19.18], [7.365, 0.26, 13.012], [7.666, 3.502, 15.505], [2.755, 5.913, 13.898], [1.11, 3.869, 13.526], [0.808, 8.582, 11.835], [4.871, 2.903, 11.374], [2.566, 0.531, 13.676], [7.092, 8.872, 14.786], [6.168, 1.295, 18.638], [9.679, 4.482, 15.581], [9.342, 7.948, 14.767], [4.618, 2.125, 16.079], [6.938, 5.893, 19.152], [4.38, 6.759, 12.378]]}, "run_times": ["melt and quench of 2 cells with the learned potential PET-MAD, 64 runs (165 atoms): 2,091 to 6,829 s each on 4 vCPUs (AMD EPYC, Intel Xeon).", "r²SCAN relaxation in VASP, 128 runs (165 atoms): 1,042 to 4,880 s each on 16 vCPUs (AMD EPYC, Intel Xeon).", "HSE06 single point in VASP, 4 runs (165 atoms): 1,781 to 2,546 s each on 16 vCPUs (AMD EPYC)."]}